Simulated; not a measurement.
{"formula": "TlPb2LaSe4", "space_group": "P2/m", "property": "spin–orbit splittings at the band edges", "method": {"name": "r²SCAN with spin–orbit coupling", "program": "dft", "known_error": "In our tests on 11 semiconductors with no atom heavier than tellurium, r²SCAN's split-off energies were typically 5% under the measured ones (in Carrier and Wei, arXiv:cond-mat/0403409), while its gaps are usually too narrow, and its spin splittings have had only one test against measurement (Sakano et al., arXiv:1205.3005)."}, "notes": ["The bands, and so the gap, were made self-consistent with spin–orbit coupling, with no atom moved.", "The crystal has an inversion, which with time reversal keeps every level twofold, so no band's spins are split.", "Coordinates of k are in the reciprocal axes of the conventional cell.", "The remaining notes are on the crystal's structure and ground state.", "The ground state's two gaps alone don't show whether spin–orbit coupling has inverted the bands.", "Without spin–orbit coupling, the gap in r²SCAN+rVV10 of a compound of Pb, Bi or Po can be far wider than the real one, as it is in PbTe and Bi₂Te₃.", "With spin–orbit coupling a gap in r²SCAN+rVV10 is usually too narrow, unless the bands are inverted, so it needn't be nearer the real one than the gap without."], "caution": "Some of these results are doubtful; see the notes after them.", "structure": {"cell": {"a": 7.535, "b": 4.383, "c": 7.629, "beta": 108.77}, "sites": [["Tl", "1a", 0, 0, 0], ["Pb", "1e", 0.5, 0.5, 0], ["Pb", "1g", 0.5, 0, 0.5], ["La", "1f", 0, 0.5, 0.5], ["Se", "2m", 0.2463, 0, 0.7371], ["Se", "2n", 0.2545, 0.5, 0.2677]], "relaxed_in": "r²SCAN+rVV10", "starting_structure": "a calculated one from the Alexandria database"}, "values": {"r²SCAN_gap_without_the_coupling_eV": 0.99, "r²SCAN_gap_with_the_coupling_eV": 0.46, "valence_top_at": "Γ", "conduction_bottom_at": "zone-boundary point k = (0.5, 0, 0)", "valence_spin_splitting_meV": 0, "valence_spin_splitting_coefficient_α_eV_Å": 0, "conduction_spin_splitting_meV": 0, "conduction_spin_splitting_coefficient_α_eV_Å": 0}, "ground_state": {"method": "r²SCAN+rVV10", "program": "dft", "energy_above_hull_meV_per_atom": 46, "magnetic_order": "none"}, "notes_on_the_results": {"notes": ["In so narrow a gap the coupling may have inverted the bands, which this calculation doesn't check.", "Without the coupling, neither edge is a threefold level that lies clear of the other bands, so no split-off energy is given."]}, "run_times": {"this_property": ["r²SCAN single point, 2 runs (8 atoms): 11 s (36 k-points) and 27 s (150 k-points) on 4 vCPUs (Intel Xeon).", "r²SCAN single point with band energies, 3 runs (8 atoms, 36 k-points): from 15 s (bands at 20 k-points) to 25 s (bands at 62 k-points) on 4 vCPUs (Intel Xeon), summing to 65 s.", "r²SCAN+SOC single point with band energies (8 atoms, 36 k-points, with a search for the band edges over many further k-points): 12 s on 16 vCPUs (Intel Xeon).", "Together these used 10 vCPU-minutes."]}}